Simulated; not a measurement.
{"fragment": "RhCp(CO)2", "formula": "RhC7H5O2", "covered_by": "NH*, 9 in the cell, or 5.7 a nm²", "abbreviations": {"Cp": "cyclopentadienyl, C5H5"}, "face": "Rh(111)", "about": "Part of a network of reactions for the thermal atomic layer deposition of Rh on itself. The slab was cut from the crystal at rev-vdW-DF2's lattice (a = 3.811 Å), and is 6.6 Å thick, with its lowest 50% of atoms held. In rev-vdW-DF2's tests of this slab with Cl, CO and an adatom, a finer k-mesh than the energies' moved an energy of adsorption by up to 0.01 eV (0.6%), a wider cell (where the site was the same) by 0.04 eV (2.1%), and more held layers by 0.06 eV (3.0%), where the percentages are of those energies' mean size. The clean slab has no moment in rev-vdW-DF2, but r²SCAN+rVV10 has a magnetic state that is 3 meV an atom lower, which isn't used.", "method": "Plane-wave PAW DFT in our DFT code. rev-vdW-DF2 made the structures and vibrations, from starts that learned potentials proposed, and r²SCAN+rVV10, optB88-vdW and RPBE are single points on those structures. optB88-vdW is close kin to rev-vdW-DF2, so their agreement shows little. RPBE has no dispersion, so it binds large fragments too weakly, to the slab and to each other. A star marks what is adsorbed. Energies are electronic, with no zero-point energy unless they say so. PET-MAD ran with D3 dispersion. The slab is Rh100, with its lowest 50 atoms held, in a cell of 1.57 nm² by 27.5 Å, with a dipole correction. Its k-mesh is 2×2 shifted for structures and 3×3 for energies, which are extrapolated from a Gaussian smearing of 0.2 eV. Each energy had a search for lower electronic states. rev-vdW-DF2's also tested for a magnet, and the other methods have spin only where it found one. In a bond or a structure the slab's atoms are marked (s) and the layer's (l), and z is from the slab's highest atom under the layer alone. Atoms count as bonded within 1.22 times the sum of their covalent radii plus 0.1 Å, and hollows of different stacking aren't told apart. Wavenumbers are with the slab held still, so by the reduced mass the stretch of a bond to one of its atoms is too low, by up to about half where that atom is much the lighter. The layer is held still too, so the stretch of a heavy atom's bond to one of its light atoms can be several times too low. The layer's copies are spectators, and whatever the equation names is added to them. Every structure has that same count, which stay whole on the slab but are arranged anew, and its energy is taken against the layer alone, as its own search arranged it, which needn't be the lowest way. What is added can squeeze the spectators into the rest of a small cell, which can cost more than on a wide face at this coverage. Only a metal atom that is added, bare or in a complex, may bond to spectators, and not if one of its ligands is their like. Any other bond to one counts as another species, and so as another step. Whether such a layer would form, or last at a process's temperature, isn't tested here.", "the_layer_alone_in_rev-vdW-DF2": {"copies_by_their_bonds": {"N to 3 Rh": 9}}, "known_errors": ["Against 9 binding energies of H, O and small molecules on Ru, Rh and Ir, derived from measurements, the mean absolute error was 0.33 eV (29% of the mean size) in rev-vdW-DF2, 0.49 (43%) in r²SCAN+rVV10, 0.33 (29%) in optB88-vdW and 0.29 (25%) in RPBE. In rev-vdW-DF2, all of them were too strong. RPBE's error is mostly that of NH₃ and two alkanes, which it binds too weakly or not at all. In rev-vdW-DF2, 7 differences between them of over 0.2 eV (0.61 on average) were 25% off, and 100% had the right sign. So rev-vdW-DF2 missed our pass mark (0.2 eV and 25%, with differences under 50% off and 85% right in sign). Trends between faces are barely tested. No measured case had a halogen, a precursor or a large ligand, or was on Mo or a compound.", "In all 26 whole reactions that were checked against tabulated enthalpies (of metal halides, carbonyls and RuO₄), all four methods put the way from the gaseous precursor to the film too far uphill, by a mean 1.6 to 1.9 eV a molecule (47% to 57% of the mean size). Their spread doesn't show this error, and how it's shared among the steps is unknown.", "That check is of clean faces. Among spectators only two values were checked, water's binding among O on Ru and CO's barrier to burning among O on Rh (with 0.44 of a layer, against the measured 0.5), and the mean absolute error was 0.18 eV (20% of the mean size) in rev-vdW-DF2, 0.33 (37%) in r²SCAN+rVV10, 0.18 (21%) in optB88-vdW and 0.27 (30%) in RPBE. These are too few for a pass.", "A lower arrangement may exist. A fragment that is no step's reactant has seldom had such a start.", "Of 161 random states and tops on covered faces, a search twice as long from another seed found one lower by over 0.1 eV for 29 (18%), by 1.12 eV at most, and only a higher one for 25. It found one for 1 of the 2 that had none.", "In 14 random cases with no spin in the narrower cells, VASP's r²SCAN+rVV10 gave the saddles' heights over their two ends within 0.008 eV of this program's on average (1.0% of their mean size), and 0.04 eV at worst."], "search": "The learned potential PET-MAD relaxed 56 starts, and then 32 changes to the lowest. The starts brought the free molecule down onto the layer or into a hole in it, or took its poses from the clean face, so a lower form may lie behind a barrier. Another learned potential relaxed the lowest again. DFT relaxed 6 of the proposed structures. The given state is from one that was taken from the path of a step.", "reaction": "RhCp(CO)2(g) → RhCp(CO)2*", "its_energy_eV": {"covered": {"rev-vdW-DF2": -2.45, "r²SCAN+rVV10": -2.93, "optB88-vdW": -2.49, "RPBE": -0.48, "range": "2.45 eV, 117% of their mean size (0.48 eV without RPBE)", "signs": "agree"}, "clean": {"rev-vdW-DF2": -3.17, "r²SCAN+rVV10": -3.64, "optB88-vdW": -3.18, "RPBE": -1.42}}, "rise_from_the_clean_face_eV": {"rev-vdW-DF2": 0.72, "r²SCAN+rVV10": 0.71, "optB88-vdW": 0.69, "RPBE": 0.94, "range": "0.25 eV, 33% of their mean size (0.03 eV without RPBE)", "signs": "agree"}, "entrance": "PET-MAD pressed the molecule through the layer onto the slab and lifted it off in several ways, and DFT relaxed only the highest point of the lowest one or two, with the height of its centre held and springs that keep its bonds from stretching far, which can raise it. A point whose layer then moved by over 0.8 Å is passed over, so the easiest way in may be lower. It lay 3.0 Å from the slab, and at -0.51 eV against the free molecule in rev-vdW-DF2. So no clear barrier over the gas was seen, but the potential may hide one further in.", "in_rev-vdW-DF2": {"bonded": "Rh to 3 Rh; C to 1 Rh (×2)", "bonded_on_the_clean_face": "Rh to 3 Rh; C to 1 Rh (×2)", "bonds_to_the_slab_Å": {"Rh1–Rh(s)": [2.7, 2.75, 2.75], "C12–Rh(s)": [1.95], "C14–Rh(s)": [1.95]}, "own_bonds_Å": {"Rh1–C2": 2.28, "Rh1–C4": 2.32, "C2–C4": 1.44, "Rh1–C6": 2.38, "C4–C6": 1.43, "Rh1–C8": 2.32, "C6–C8": 1.43, "Rh1–C10": 2.28, "C2–C10": 1.42, "C8–C10": 1.44, "Rh1–C12": 2.03, "C12–O13": 1.19, "Rh1–C14": 2.03, "C14–O15": 1.19}, "bader_charge_e": -0.38, "bader_charges_e": {"Rh1": 0.42, "C2": -0.08, "C4": -0.1, "C6": -0.09, "C8": -0.1, "C10": -0.08, "C12": 0.81, "O13": -1.14, "C14": 0.81, "O15": -1.14}, "work_function_eV": {"the_layer_alone": 3.68, "with_it": 3.76}, "wavenumbers_cm-1": "33 59 61 66 83 107 122 133 222 237 246 259 279 373 395 415 466 470 536 556 568 750 782 785 806 811 858 878 986 1000 1035 1043 1105 1246 1316 1334 1399 1418 1730 1745 3096 3128 3132 3144 3156", "to_the_nearest_spectators_Å": ["H9–H(l) 2.77", "H5–H(l) 2.78", "O13–N(l) 3.21"], "structure_Å": "Rh1 0.00 0.00 2.16; C2 -0.04 0.84 4.28; H3 0.90 1.03 4.79; C4 -0.76 1.77 3.45; H5 -0.48 2.80 3.24; C6 -1.94 1.12 2.97; H7 -2.70 1.56 2.33; C8 -1.91 -0.22 3.45; H9 -2.66 -0.98 3.23; C10 -0.75 -0.38 4.28; H11 -0.45 -1.30 4.79; C12 1.95 0.51 1.93; O13 2.81 0.70 2.74; C14 0.54 -1.95 1.93; O15 0.80 -2.78 2.74; Rh(s) -1.16 0.67 -0.19; Rh(s) 0.26 -1.71 0.02; Rh(s) 1.61 0.63 0.02; H(l) -5.09 -0.16 2.18; H(l) -2.41 4.48 2.18; N(l) 5.51 1.38 1.16"}, "doubts": ["Some of these results are doubtful; see the notes after them."], "notes_on_the_results": {"doubts": ["On PET-MAD 7 of 64 starts of RhCp(CO)2* on the clean face broke up, so it may split as it lands. Its state is only the lowest that stayed whole."]}, "run_times": ["a search for a fragment's layers with the learned potential PET-MAD (162 atoms): 2,649 s on 16 vCPUs (AMD EPYC).", "anneals by molecular dynamics, and relaxations with a learned potential, and not DFT (118 atoms): 111 s on one shared H100.", "relaxations with a learned potential, and not DFT, 2 runs (118 to 133 atoms): 1 s each on one shared H100.", "rev-vdW-DF2 relaxation of a slab in our DFT code, 10 runs (118 to 133 atoms): 83 to 1,067 s each on 16 vCPUs (AMD EPYC).", "rev-vdW-DF2 single point on a slab in our DFT code, with a search for lower electronic states, 5 runs (118 to 133 atoms): 78 to 1,247 s each on 16 vCPUs (AMD EPYC).", "a search for a fragment's poses with the learned potential PET-MAD (115 atoms): 945 s on 16 vCPUs (AMD EPYC).", "a search for a fragment's poses among spectators with the learned potential PET-MAD, 2 runs (133 atoms): 1,265 to 1,324 s each on 16 vCPUs (AMD EPYC).", "r²SCAN+rVV10 single point on a slab in our DFT code, with a search for lower electronic states, 3 runs (118 to 133 atoms): 411 to 562 s each on 16 vCPUs (AMD EPYC).", "optB88-vdW single point on a slab in our DFT code, with a search for lower electronic states, 3 runs (118 to 133 atoms): 148 to 248 s each on 16 vCPUs (AMD EPYC, Intel Xeon).", "RPBE single point on a slab in our DFT code, with a search for lower electronic states, 3 runs (118 to 133 atoms): 116 to 152 s each on 16 vCPUs (AMD EPYC, Intel Xeon).", "rev-vdW-DF2 force constants of an adsorbate by finite differences in our DFT code, 3 runs (133 atoms): 1,222 to 1,519 s each on 16 vCPUs (AMD EPYC).", "rev-vdW-DF2 relaxation with a molecule's height held in our DFT code, with the learned potential PET-MAD choosing the steps, 2 runs (133 atoms): 904 to 963 s each on 16 vCPUs (AMD EPYC)."]}